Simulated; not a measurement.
{"material": "amorphous Ge₄₇Te₂₇Se₂₆", "nominal_atomic_percent": {"Ge": 47.0, "Se": 26.0, "Te": 27.0}, "how_its_cells_were_made": "A learned potential (a NEP) cooled 6 melts of about 100 atoms (starting temperature 1200 K) at 0.7 to 2.1 K/ps, under 0.3 GPa, and another, PET-MAD, annealed them. VASP, in r²SCAN+rVV10 without spin, then relaxed each glass's atoms and volume at 0 K. The melts were cooled under a load, which was chosen to bring six trial glasses near their measured densities. So fast a quench leaves more disorder than a real glass has, and the composition may really crystallise or unmix.", "cell": "Number 3 of 6. One cell's values scatter about the glass's.", "atoms_in_the_cell": {"Ge": 47, "Se": 26, "Te": 27}, "structure": {"method": "A learned potential's quench, last relaxed in r²SCAN+rVV10 by our DFT code.", "cubic_cell_side_angstrom": 14.194, "positions_angstrom": {"Ge": [[13.89, 2.23, 11.33], [13.96, 7.14, 12.15], [11.54, 5.58, 3.75], [10.98, 7.46, 9.07], [11.43, 11.83, 8.89], [11.19, 12.42, 5.06], [6.49, 2.92, 10.94], [7.37, 13.19, 3.88], [6.53, 6.63, 4.5], [1.31, 9.91, 1.26], [10.22, 1.1, 8.66], [13.66, 3.32, 5.98], [2.06, 7.58, 0.26], [1.94, 13.33, 6.92], [9.84, 5.75, 5.66], [3.62, 13.9, 2.58], [4.43, 13.42, 6.37], [5.37, 9.64, 0.67], [6.67, 6.2, 12.67], [0.58, 0.71, 0.71], [10.92, 0.09, 11.74], [1.37, 8.52, 4.69], [13.99, 0.09, 9.96], [10.7, 13.67, 1.57], [1.81, 10.3, 11.43], [10.09, 2.23, 4.56], [2.2, 10.85, 7.55], [8.64, 6.4, 9.12], [9.52, 8.83, 12.17], [4.53, 7.12, 3.12], [7.42, 13.19, 13.53], [3.33, 5.76, 6.64], [14.15, 7.92, 6.84], [7.0, 1.38, 0.02], [4.84, 8.14, 9.43], [9.36, 7.71, 2.29], [7.49, 9.82, 11.14], [8.64, 5.36, 1.44], [0.25, 12.75, 3.99], [11.97, 7.1, 0.5], [6.52, 2.12, 7.0], [0.9, 3.21, 8.09], [7.69, 12.32, 7.65], [3.18, 2.41, 12.72], [13.98, 1.0, 4.73], [12.85, 6.09, 10.08], [3.31, 3.57, 0.78]], "Se": [[4.2, 9.43, 2.88], [9.08, 6.48, 11.6], [2.51, 12.09, 4.03], [13.79, 4.93, 4.19], [12.01, 1.32, 3.38], [13.24, 10.94, 4.87], [11.17, 9.5, 10.46], [1.7, 3.54, 11.15], [11.73, 7.7, 6.79], [5.63, 8.44, 11.9], [5.12, 0.58, 4.45], [4.95, 1.19, 11.55], [9.87, 11.75, 3.02], [7.89, 2.77, 9.06], [5.26, 2.32, 1.44], [9.8, 12.7, 13.44], [11.82, 7.88, 2.91], [5.78, 6.2, 6.69], [5.56, 0.23, 8.22], [9.52, 13.2, 9.89], [3.13, 9.02, 6.34], [12.95, 12.76, 11.48], [10.94, 4.51, 1.68], [2.19, 0.25, 13.23], [2.61, 6.21, 4.21], [2.03, 13.79, 9.49]], "Te": [[5.11, 5.07, 10.76], [7.82, 4.46, 3.9], [0.86, 5.99, 8.56], [5.99, 11.34, 5.76], [0.01, 9.87, 8.64], [7.41, 8.87, 8.66], [11.85, 3.77, 10.65], [1.65, 1.8, 2.9], [3.87, 10.73, 9.63], [8.79, 0.41, 6.31], [9.91, 10.85, 6.8], [12.87, 2.04, 13.76], [3.08, 3.06, 6.6], [13.76, 12.59, 1.4], [8.5, 1.19, 2.16], [8.35, 3.04, 12.77], [11.11, 3.59, 6.75], [13.37, 9.36, 13.55], [6.25, 12.16, 1.48], [8.1, 8.71, 4.34], [3.16, 10.97, 13.78], [6.4, 12.21, 11.31], [2.31, 7.59, 11.73], [0.12, 5.63, 0.14], [9.5, 9.69, 0.57], [4.41, 6.22, 0.61], [12.67, 14.15, 7.63]]}}, "density": {"method": "The volume that VASP's r²SCAN+rVV10 gave after the learned potential's quench.", "known_error": "It was about 4% under the measured density in 32 chalcogenide glasses and films.", "g_per_cm3": 5.17}, "thermal_conductivity": {"method": "Calculated by the harmonic theory of Allen and Feldman, in r²SCAN+rVV10 without spin, by our plane-wave PAW DFT code. That relaxed the cell's atoms again at its volume, to 0.003 eV/Å, and found its force constants by perturbation theory, at 300 eV and Γ. They were interpolated to 4×4×4 wavevectors. The long-ranged forces of the Born charges are left out in this cell, and the levels there are smeared by 0.05 eV. A mode's diffusivity sums its couplings to the others by the heat flux, and we gave that sum's delta function a Gaussian's standard deviation of 0.36 meV, which is four spacings of the lower half of the modes. The modes have Bose–Einstein statistics, and the structure is frozen at every temperature. Anharmonicity, the long free paths of sound waves, any electrons' heat and a film's interfaces are left out.", "known_error": "It usually reads low, and it failed its check on changes. For about 35 chalcogenide glasses and films at room temperature, it gave a median of about 0.75 of the measured value, and 0.6 to 1.15 for eight in ten. Most bulk selenides read about 0.7, as did Ge₂Sb₂Te₅, the best-measured film, while one laboratory's films and two Te-rich glasses mostly read high. It followed the changes among bulk Ge–Ga–Se glasses, but among like tellurides it did worse than assuming none. Other temperatures are unchecked, and many such glasses soften or crystallise below 600 K.", "at_300_k_w_per_m_k": 0.174, "along_x_y_and_z_at_300_k_w_per_m_k": [0.198, 0.146, 0.177], "by_temperature_w_per_m_k": {"100 K": 0.159, "150 K": 0.168, "200 K": 0.171, "250 K": 0.173, "300 K": 0.174, "400 K": 0.175, "500 K": 0.175, "600 K": 0.175}, "notes_on_the_results": {"cautions": ["Its response to a field was very uneven, or off by over 10% by the program's estimate, so it was run again without the field."]}}, "notes_on_the_results": {"remarks": ["1 of the 6 melts showed Bragg peaks at first, and ended amorphous only when cooled again, faster."]}, "run_times": ["r²SCAN+rVV10 relaxation, perturbation theory with a field and Allen–Feldman sums in our DFT code (100 atoms): 935 s on 16 vCPUs (AMD EPYC).", "r²SCAN+rVV10 relaxation, perturbation theory and Allen–Feldman sums in our DFT code (100 atoms): 822 s on 16 vCPUs (AMD EPYC)."]}